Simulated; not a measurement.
{"formula": "C12H12N4NiO4", "space_group": "Fddd", "property": "magnetic ground state among collinear orders", "method": {"name": "r²SCAN+rVV10", "program": "dft", "known_error": "On insulators without a U in our tests, it told rightly whether a magnet has a net moment or is an antiferromagnet in 124 of 135, missed measured ordered moments by 0.4 μB on average, and gave an order to 9 of 22 that really have none. Its competing phases and elements may have used one too. Put on one zero, their energies agreed within 0.13 meV per atom in nine of ten, but about one magnetic run in fifty ended in another state."}, "notes": ["The moments are spins alone, and a site's is that within a sphere whose radius is about 0.4 of its atom's shortest bond.", "A label such as N1 counts that element's sites, in the structure's order.", "Without a U, the gap in r²SCAN+rVV10 of a compound with moments on an open d shell can be several times too narrow."], "caution": "Some of these results are doubtful; see the notes after them.", "values": {"magnetic_order": "antiferromagnetic", "kind_of_order_is_decided_in_this_method": true, "net_moment_μB_per_formula_unit": 0.0, "site_moments_μB": {"Ni": [1.65, -1.65], "O": [0.03, -0.03], "N1": [0.04, -0.04]}, "list_of_orders": [{"order": "the ground state's order (spins opposed in all of the Ni–Ni pairs at 5.41 Å and 3/4 at 8.51 Å)", "energy_meV_per_magnetic_atom": -14.9}, {"order": "spins opposed in all of the Ni–Ni pairs at 5.41 Å and 1/4 at 8.51 Å", "energy_meV_per_magnetic_atom": -14.9}, {"order": "spins opposed in none of the Ni–Ni pairs at 5.41 Å and all at 8.51 Å", "energy_meV_per_magnetic_atom": 0.0}, {"order": "spins opposed in none of the Ni–Ni pairs at 5.41 Å and half at 8.51 Å", "energy_meV_per_magnetic_atom": 0.0}, {"order": "parallel spins", "energy_meV_per_magnetic_atom": 0}]}, "structure": {"origin_choice": 2, "cell": {"a": 5.409, "b": 16.546, "c": 29.26}, "sites": [["Ni", "8a", 0.125, 0.125, 0.125], ["C", "16f", 0.125, 0.5782, 0.125], ["C", "16g", 0.125, 0.125, 0.2918], ["C", "32h", 0.0279, 0.0601, 0.2663], ["C", "32h", 0.034, 0.0626, 0.2194], ["O", "32h", 0.0814, 0.2935, 0.8754], ["N", "16g", 0.125, 0.125, 0.0549], ["N", "16g", 0.125, 0.125, 0.3377], ["H", "32h", 0.0339, 0.262, 0.4495], ["H", "32h", 0.0825, 0.0739, 0.3551], ["H", "32h", 0.045, 0.2573, 0.5335]], "relaxed_in": "r²SCAN+rVV10", "starting_structure": "a measured one from the Crystallography Open Database"}, "ground_state": {"method": "r²SCAN+rVV10", "program": "dft", "energy_above_hull_meV_per_atom": 154}, "notes_on_the_results": {"notes": ["By their coarse meshes of k-points, the list's energies can be several meV off.", "Spins are opposed in all of the Ni–Ni pairs at 5.41 Å. The spins form (111) layers 1.3 to 3.8 Å apart, two up and two down.", "This is the lowest state found from six collinear starts. The list's distances and energies, per Ni, are from rougher runs with fewer k-points, on the structure relaxed from parallel spins. With the two compared states relaxed and with the full k-points, this state lies 14.9 meV per Ni below parallel spins. The list leaves out the state without moments, which lies at +1595."]}}